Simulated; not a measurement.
{"subject": "Diffusion of one Ru adatom on Cu(111) with In in a quarter of its top layer", "series": ["Adatoms on Cu(111) with In in a quarter of its top layer, in which the adatom changes", "Ru adatoms on Cu(111), with a solute in a quarter of its top layer, in which the solute changes"], "substrate": "The cell has Cu₆₀In₄ and one adatom, in 10.07 × 10.07 Å at 60°, and is 21.7 Å high. It was cut from the fcc crystal (a = 3.561 Å in r²SCAN+rVV10), with close-packed rows along x, and its lowest 32 atoms are held. The added element's arrangement is a chosen model, p(2×2), and wasn't compared with others, such as mixed, clustered or misfitted ones. The clean slab was relaxed in each semilocal method, also from one random shake, which found nothing lower by over 0.02 eV. No other reconstruction was tried, whatever the real face does.", "method": {"r²SCAN+rVV10": "Plane-wave PAW in the DFT code, with a cutoff of 450 eV (the middle of a smooth one), 3 × 3 k-points centred on Γ, Gaussian smearing of 0.15 eV extrapolated to zero, and a dipole correction. Spin is collinear, with a free moment. Each site and saddle is converged to 0.03 eV/Å on DFT's own forces, and each saddle's DFT curvature along its path is negative or nearly zero, unless a doubt says otherwise. Forces had an SCF tolerance of 1e-6 eV an atom, which is looser than the default. Each energy had the default, and the program's search for lower electronic states.", "PBEsol": "Converged in the same way at its own lattice constant (+0.1%), with a cutoff of 420 eV. It had a search of its own, from r²SCAN+rVV10's paths.", "RPBE": "Converged in the same way at its own lattice constant (+3.2%), with a cutoff of 420 eV. It had a search of its own, from r²SCAN+rVV10's paths.", "search": "The learned potential PET-MAD-S v1.6.0, corrected to this case's 28 r²SCAN+rVV10 points, proposed the structures. From 10 unlike places it found 2 sites and traced 1 path between sites, and 5 exchanges with one surface atom, of which DFT followed the lowest if it came within about 0.6 eV of the hops. Every energy here is DFT's, but which sites a saddle joins, and the stability of each point in other directions, rest on that corrected potential.", "left_out": "The energies have no zero-point or thermal part, and no spin–orbit coupling. The cell is neutral, and the surface has no defects but those named."}, "known_errors": ["No measurement on a strained, capped, alloyed or partly covered metal was compared. Against 87 measured barriers on flat faces, mostly of metals, r²SCAN+rVV10's median error is 26% (0.08 eV), more often too high than too low, which misses our mark of 20%. Between cases that share an adatom or a substrate and differ by over 0.1 eV, it has the right order in 169 of 186 pairs, with a mean error of 47% of the mean difference. The measurements have errors too, and those of different laboratories sometimes differ severalfold. On the 67 that all three have, the median errors are 25% in r²SCAN+rVV10, 26% in PBEsol and 19% in RPBE.", "Against 26 measured adsorption energies of metal atoms, nearly all on metals, r²SCAN+rVV10's median error is 26% (0.53 eV; always guessing the measured median gives 15%), and it binds too strongly in 21. That misses our mark of 10%.", "A harder search from other starts, begun on another potential, was made for 24 random cases of this sort. It changed none of 31 barriers by over 0.03 eV, and 2 more had a value in only one of the searches. Rearranged structures are only met by chance, and it met one over 0.1 eV below the usual search's lowest in 1 of those cases. In one its lowest site was 1.6 eV (20%) higher.", "In 15 random cases on flat metals, two more layers with a finer k-mesh and more vacuum changed barriers by a mean of 0.01 eV (2% of their mean size) and at most 0.03 eV, and adsorption energies by a mean of 0.04 eV (1% or less of their mean size) and at most 0.14 eV. In 1 case the larger cell gave no barrier. In one more the two cells' lowest sites were unlike structures, 2.8 eV apart.", "In 11 random cases on flat metals, a wider cell changed barriers by a mean of 0.01 eV (3% of their mean size) and at most 0.07 eV, and adsorption energies by a mean of 0.04 eV (1% of their mean size) and at most 0.11 eV. In one more the two cells' lowest sites were unlike structures, 1.1 eV apart."], "meanings": "An adsorption energy is from the clean slab and the free atom, and is negative where the atom binds. A barrier for hopping is the highest saddle on the lowest route that was found from the adatom's lowest site to a copy of it, less that site's energy. A structure counts as rearranged, and not as a site, if an atom of the slab has left its place, or if the adatom lies over 2 Å below where it would touch the slab from above (by covalent radii). In an exchange the adatom takes a surface atom's place, and that atom becomes the adatom. Its barrier also counts from the lowest site.", "energies_eV": {"barrier for hopping, in the easiest direction": {"r²SCAN+rVV10": 0.683, "PBEsol": 0.702, "RPBE": 0.593}, "barrier for exchange with a surface atom": {"r²SCAN+rVV10": 0.936, "PBEsol": 0.963, "RPBE": 0.795}, "adsorption energy": {"r²SCAN+rVV10": -4.163, "PBEsol": -4.936, "RPBE": -3.566}}, "agreement_between_methods": ["The barrier for hopping spans 0.109 eV among these 3 methods, or 17% of their mean size.", "The adsorption energy spans 1.370 eV among these 3 methods, or 32% of their mean size.", "Of the easiest hop and exchange, the easiest hop is lower in r²SCAN+rVV10, PBEsol and RPBE.", "They agree on the sign of each energy that more than one of them gives."], "rates_per_second": {"about": "At 25, 100, 250 and 400 °C, for crossing one copy of that saddle from the site that its barrier counts from, by transition-state theory with no tunnelling or recrossing. Every method takes r²SCAN+rVV10's prefactors, which treat the adatom alone, on a held slab, as a quantum harmonic oscillator. The prefactors haven't been checked against measurements, and an error of 0.1 eV in a barrier changes a rate 49-fold at 25 °C and 5.6-fold at 400 °C.", "hopping, in the easiest direction": {"prefactor": "2.5e12, 2.5e12, 2.5e12, 2.4e12 (from vibrations of 2.9, 2.9 and 5.3 THz at the site, and 3.5 and 5.3 THz across the saddle)", "r²SCAN+rVV10": "7.0e0, 1.5e3, 6.4e5, 1.9e7", "PBEsol": "3.3e0, 8.1e2, 4.2e5, 1.4e7", "RPBE": "2.3e2, 2.4e4, 4.7e6, 8.9e7", "fastest_over_slowest": "70, 30, 11, 6.5"}, "exchange with a surface atom": {"prefactor": "2.5e12, 2.5e12, 2.5e12, 2.4e12 (assumed to be that for hopping in the easiest direction, so these rates may be tenfold off or more)", "r²SCAN+rVV10": "3.7e-4, 5.6e-1, 2.4e3, 2.4e5", "PBEsol": "1.3e-4, 2.4e-1, 1.3e3, 1.5e5", "RPBE": "9.0e-2, 4.5e1, 5.4e4, 2.7e6", "fastest_over_slowest": "6.9e2, 1.9e2, 42, 18"}}, "routes_in_r²SCAN+rVV10": {"barrier for hopping, in the easiest direction": "Routes of this height span the whole plane. On the corrected potential one of them has 2 moves, of 2.9 and 2.9 Å, and advances by (5.0, 0.0) Å.", "barrier for exchange with a surface atom": "On the corrected potential the Cu atom that is pushed out ends 3.1 Å from where the adatom was."}, "sites_and_saddles_in_r²SCAN+rVV10": {"lowest site": {"place": "an fcc hollow (above no atom of the second layer)", "nearest_neighbours_A": "3 Cu at 2.45, 3 In at 2.97", "height_over_the_clean_slab's_outermost_atom_A": 1.06, "most_displaced_atom_of_the_slab": "In, by 0.23 Å", "adatom's_Bader_charge_e": -0.16, "adatom's_Hirshfeld_moment_muB": 1.94, "cell's_moment_muB": 1.9, "change_in_the_work_function_eV": -0.26, "atoms_around_the_adatom_A": "Ru 0.00 0.00 0.00; Cu 0.00 1.52 -1.92; Cu 1.32 -0.76 -1.92; Cu -1.32 -0.76 -1.92; In 2.46 1.42 -0.84; In -2.46 1.42 -0.84; In 0.00 -2.84 -0.84; Cu 1.27 0.73 -3.88; Cu -1.27 0.73 -3.88; Cu 0.00 -1.47 -3.88"}, "saddle of the hop": {"energy_over_the_lowest_site_eV": 0.683, "place": "the site atop an atom", "nearest_neighbours_A": "1 Cu at 2.29, 1 In at 2.72, 1 In at 2.73", "height_over_the_clean_slab's_outermost_atom_A": 1.18, "most_displaced_atom_of_the_slab": "Cu, by 0.34 Å", "adatom's_Bader_charge_e": -0.12, "adatom's_Hirshfeld_moment_muB": 2.0, "cell's_moment_muB": 1.94, "change_in_the_work_function_eV": -0.27, "adatom's_rough_share_of_the_motion_along_the_path": 0.93, "atoms_around_the_adatom_A": "Ru 0.00 0.00 0.00; Cu 0.00 0.00 -2.29; In 1.29 2.21 -0.92; In -1.27 -2.23 -0.93; Cu -1.20 2.15 -1.86; Cu -2.46 -0.04 -1.86; Cu 2.47 0.01 -1.86; Cu 1.22 -2.14 -1.86"}, "saddle of the exchange": {"energy_over_the_lowest_site_eV": 0.936, "nearest_neighbours_A": "1 Cu at 2.42, 2 Cu at 2.47, 2 In at 2.68", "height_over_the_clean_slab's_outermost_atom_A": 0.72, "most_displaced_atom_of_the_slab": "Cu, by 2.37 Å, with its neighbours 2 Cu at 2.35, 1 Ru at 2.42 Å", "adatom's_Bader_charge_e": -0.21, "adatom's_Hirshfeld_moment_muB": 1.67, "cell's_moment_muB": 1.77, "change_in_the_work_function_eV": -0.09, "adatom's_rough_share_of_the_motion_along_the_path": 0.64, "atoms_around_the_adatom_A": "Ru 0.00 0.00 0.00; Cu -2.07 -1.20 0.31; Cu 1.87 -0.42 -1.55; Cu 0.57 1.83 -1.55; In 0.47 -2.53 -0.73; In -1.96 1.67 -0.73; In 3.04 1.76 -0.64; Cu -3.29 -0.43 -1.54; Cu -2.02 -2.64 -1.54; Cu -0.74 1.01 -3.47; Cu 0.50 -1.15 -3.47; Cu 1.78 1.03 -3.53; Cu -1.98 -1.14 -3.51"}, "end of the exchange": {"place": "in the place of the atom that it pushed out", "nearest_neighbours_A": "1 Cu at 2.45, 2 Cu at 2.53, 2 Cu at 2.54, 1 Cu at 2.55, 2 Cu at 2.59, 2 In at 2.65", "height_over_the_clean_slab's_outermost_atom_A": -0.72, "most_displaced_atom_of_the_slab": "Cu, by 2.49 Å, with its neighbours 2 Cu at 2.39, 1 Ru at 2.45 Å", "adatom's_Bader_charge_e": -0.4, "adatom's_Hirshfeld_moment_muB": 0.0, "change_in_the_work_function_eV": -0.28, "atoms_around_the_adatom_A": "Ru 0.00 0.00 0.00; Cu -1.41 -0.81 1.83; Cu 1.26 2.20 -0.03; Cu 2.53 -0.01 -0.03; Cu -1.26 -0.73 -2.09; Cu 1.27 -0.75 -2.08; Cu -0.01 1.47 -2.08; Cu -2.59 0.00 -0.07; Cu -1.29 -2.25 -0.07; In -1.27 2.18 0.81; In 1.26 -2.19 0.81; Cu 0.01 -2.90 -2.06; Cu 2.52 1.45 -2.05; Cu -2.51 1.46 -2.06"}, "other site 1": {"energy_over_the_lowest_site_eV": 0.045, "place": "an hcp hollow (above an atom of the second layer)", "nearest_neighbours_A": "3 Cu at 2.45, 3 In at 2.97", "height_over_the_clean_slab's_outermost_atom_A": 1.09, "most_displaced_atom_of_the_slab": "In, by 0.25 Å", "adatom's_Bader_charge_e": -0.16, "adatom's_Hirshfeld_moment_muB": 1.97, "cell's_moment_muB": 1.94, "change_in_the_work_function_eV": -0.27, "atoms_around_the_adatom_A": "Ru 0.00 0.00 0.00; Cu -1.31 0.75 -1.94; Cu 0.00 -1.51 -1.93; Cu 1.31 0.75 -1.94; In 0.00 2.85 -0.85; In -2.46 -1.42 -0.85; In 2.47 -1.42 -0.85; Cu 0.00 0.00 -3.92"}}, "in_the_other_searches": {"PBEsol": {"lowest site": {"place": "an fcc hollow (above no atom of the second layer)", "nearest_neighbours_A": "3 Cu at 2.43, 3 In at 2.89", "size_of_the_adatom's_moment_muB": 0.0}, "saddle of the easiest hop": {"place": "the site atop an atom", "nearest_neighbours_A": "1 Cu at 2.26, 2 In at 2.69", "size_of_the_adatom's_moment_muB": 1.18}}, "RPBE": {"lowest site": {"place": "an fcc hollow (above no atom of the second layer)", "nearest_neighbours_A": "3 Cu at 2.49, 2 In at 2.96, 1 In at 2.97", "size_of_the_adatom's_moment_muB": 1.18}, "saddle of the easiest hop": {"place": "the site atop an atom", "nearest_neighbours_A": "1 Cu at 2.32, 2 In at 2.75", "size_of_the_adatom's_moment_muB": 1.56}}}, "clean_surface": {"work_function_eV": {"r²SCAN+rVV10": 4.47, "PBEsol": 4.43, "RPBE": 4.13}}, "free_atom": {"moment_muB": {"r²SCAN+rVV10": 4.0, "PBEsol": 4.0, "RPBE": 4.0}}, "notes_on_the_results": {"doubts": ["The methods give the adatom unlike spins at its lowest site, with 1.9 μB in r²SCAN+rVV10, 0.0 μB in PBEsol and 1.2 μB in RPBE."]}, "run_times": ["r²SCAN+rVV10 relaxation of a bulk metal in the DFT code (1 atoms): 8 s on 8 vCPUs (AMD EPYC).", "r²SCAN+rVV10 relaxation of a clean slab (64 atoms): 334 s on 16 vCPUs (AMD EPYC).", "search for sites and paths on the learned potential PET-MAD-S v1.6.0 (65 atoms): 320 s on 8 vCPUs (AMD EPYC).", "r²SCAN+rVV10 single points that steer the search in the DFT code, 7 runs (65 atoms): 70 to 217 s each on 16 vCPUs (AMD EPYC, Intel Xeon).", "search for sites and paths on the learned potential PET-MAD-S v1.6.0, corrected to the DFT points so far, 13 runs (65 atoms): 250 to 868 s each on 8 vCPUs (AMD EPYC, Intel Xeon).", "r²SCAN+rVV10 points that settle a minimum, and its search for lower states, in the DFT code, 3 runs (65 atoms): 214 to 370 s each on 16 vCPUs (AMD EPYC).", "r²SCAN+rVV10 points that settle a saddle, and its search for lower states, in the DFT code, 3 runs (65 atoms): 346 to 538 s each on 16 vCPUs (AMD EPYC, Intel Xeon).", "r²SCAN+rVV10 single point of a clean slab, with the search for lower states, in the DFT code (64 atoms): 278 s on 16 vCPUs (AMD EPYC).", "r²SCAN+rVV10 states of a free atom in the DFT code (1 atoms): 40 s on 8 vCPUs (AMD EPYC).", "r²SCAN+rVV10 single points for the adatom's vibrations in the DFT code, 2 runs (65 atoms): 693 to 1,213 s each on 16 vCPUs (AMD EPYC 9755, Intel Xeon).", "PBEsol relaxation of a bulk metal in the DFT code (1 atoms): 7 s on 8 vCPUs (AMD EPYC).", "PBEsol relaxation of a clean slab, 2 runs (64 atoms): 18 to 183 s each on 16 vCPUs (AMD EPYC).", "PBEsol single point of a clean slab, with the search for lower states, in the DFT code (64 atoms): 142 s on 16 vCPUs (AMD EPYC).", "PBEsol states of a free atom in the DFT code (1 atoms): 14 s on 8 vCPUs (AMD EPYC).", "PBEsol points that settle a minimum, and its search for lower states, in the DFT code, 2 runs (65 atoms): 783 to 866 s each on 16 vCPUs (AMD EPYC, Intel Xeon).", "PBEsol points that settle a saddle, and its search for lower states, in the DFT code, 2 runs (65 atoms): 488 to 1,072 s each on 16 vCPUs (Intel Xeon, Intel Xeon 6975P-C).", "PBEsol points that settle a saddle, and its search for lower states, in the DFT code, 3 runs (65 atoms): 37 to 44 s each on one H100.", "PBEsol single points that steer the search in the DFT code, 4 runs (65 atoms): 12 to 18 s each on one H100.", "PBEsol points that settle a minimum, and its search for lower states, in the DFT code (65 atoms): 29 s on one H100.", "RPBE relaxation of a bulk metal in the DFT code (1 atoms): 6 s on 8 vCPUs (AMD EPYC).", "RPBE relaxation of a clean slab, 2 runs (64 atoms): 18 to 178 s each on 16 vCPUs (AMD EPYC).", "RPBE single point of a clean slab, with the search for lower states, in the DFT code (64 atoms): 144 s on 16 vCPUs (AMD EPYC).", "RPBE states of a free atom in the DFT code (1 atoms): 16 s on 8 vCPUs (AMD EPYC).", "RPBE points that settle a minimum, and its search for lower states, in the DFT code, 2 runs (65 atoms): 396 to 721 s each on 16 vCPUs (Intel Xeon).", "RPBE points that settle a saddle, and its search for lower states, in the DFT code, 2 runs (65 atoms): 333 to 388 s each on 16 vCPUs (AMD EPYC, Intel Xeon).", "RPBE points that settle a saddle, and its search for lower states, in the DFT code, 2 runs (65 atoms): 35 to 71 s each on one H100.", "RPBE single points that steer the search in the DFT code, 4 runs (65 atoms): 10 to 22 s each on one H100.", "RPBE points that settle a minimum, and its search for lower states, in the DFT code (65 atoms): 41 s on one H100."]}